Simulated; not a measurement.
{"formula": "AuSbS2", "space_group": "P-1", "property": "Mössbauer parameters", "of": {"nucleus": "197Au"}, "method": {"name": "r²SCAN+rVV10", "program": "dft", "known_error": "Those of linear gold(I) were 11 to 38% too small, and those of square-planar gold(III) up to 1.9 mm/s off, most of all where the measured one is near zero."}, "notes": ["Spin–orbit coupling is left out, which can move the gradients at and beside Au and Sb. In our tests it moved some heavy elements' by next to nothing, and Bi's in Bi₂Se₃ by over half.", "The remaining notes are on the crystal's structure and ground state.", "The gap in r²SCAN+rVV10 is typically 20 to 30% too narrow, by our tests."], "caution": "The crystal's structure or ground state is in some doubt; see the notes after the results.", "structure": {"cell": {"a": 5.561, "b": 6.46, "c": 6.531, "alpha": 117.8, "beta": 84.66, "gamma": 100.7}, "sites": [["Au", "2i", 0.0389, 0.472, 0.2285], ["Sb", "2i", 0.3577, 0.1092, 0.3129], ["S", "2i", 0.2295, 0.8757, 0.8613], ["S", "2i", 0.4037, 0.7206, 0.2735]], "relaxed_in": "r²SCAN+rVV10", "starting_structure": "a calculated one from the Alexandria database"}, "values": {"sites": {"Au": {"isomer_shift_mm_per_s": null, "quadrupole_splitting_mm_per_s": -5.18, "Vzz_1e21_V_per_m2": -48.2, "asymmetry": 0.27, "Vzz_axis": "towards a neighbouring S"}}}, "ground_state": {"method": "r²SCAN+rVV10", "program": "dft", "energy_above_hull_meV_per_atom": 86, "magnetic_order": "none"}, "notes_on_the_results": {"notes": ["The parameters are for atoms at rest. Velocities are for the γ ray of 77.3 keV. The splitting has the sign of eQVzz, for the ground level's tabulated quadrupole moment Q of +547 mb (Stone, IAEA, INDC(NDS)-0833, 2021).", "At Au the isomer shift comes out as +2.08 mm/s.", "By Löwdin's projections in the DFT code, Au's d orbitals hold 9.67 electrons, and dxy + dx²−y² − (dxz + dyz)/2 − dz² is +0.24, with z along the axis of Vzz. These counts move charge from anions to cations, so they compare only between sites with like neighbours, and to about 0.03 electron. A positive imbalance makes Vzz more positive, but uneven p orbitals, which aren't counted, often outweigh it.", "The isomer shift is against a source in Pt, from the density at the nucleus by a straight line that is fitted to the measured shifts of 12 sites. It misses those by nearly a fifth of their range, so the shift isn't given as a value.", "The remaining notes are on the crystal's structure and ground state.", "The crystal's relaxation moved far from the starting structure.", "Another structure of this formula, one built by analogy in space group C2/c, lies 39 meV per atom below the crystal."]}, "run_times": {"this_property": ["r²SCAN+rVV10 single point with electric field gradients (8 atoms, 210 k-points): 38 s on 4 vCPUs (Intel Xeon).", "r²SCAN+rVV10 single point (8 atoms, 210 k-points): 15 s on 16 vCPUs (AMD EPYC).", "Together these used 6.5 vCPU-minutes."]}}